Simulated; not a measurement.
{"material": "amorphous Ge₃₄Te₃₄Se₃₂", "family": "selector and phase-change alloys", "design": {"base": "Te", "second": "Se", "second_percent": 32, "third": "Ge", "third_percent": 34, "fourth": null, "fourth_percent": 0}, "nominal_atomic_percent": {"Ge": 34.0, "Se": 32.0, "Te": 34.0}, "method": "One cell of this glass, which learned potentials quenched from the melt and DFT then relaxed. One cell's values scatter about the glass's. The melts were cooled under a load, which was chosen to bring six trial glasses near their measured densities. So fast a quench leaves more disorder than a real glass has, and the composition may really crystallise or unmix. VASP then calculated the cells in r²SCAN+rVV10 at one k-point, without spin. A cell counts as relaxed if no force is over 0.15 eV/Å. A learned potential proposes how the ions follow a strain or a field, and directions in which it slides are pinned. That can leave one cell's modulus a fifth too high. The moduli are Voigt's averages, an upper bound. Neighbours are counted within 0.4 Å of the sum of their covalent radii but not across four-membered rings, and their means are over the atoms. The mean bond length averages each kind of bond's median. The formation energy is from the elements' crystals and molecules, whose runs had their own cutoff and k-meshes, with no correction. The electrons' responses are plain r²SCAN's. The spectrum is of independent electrons on a finer mesh, with the empty bands raised by HSE06's shift. Tauc's line is fitted where α is 100,000 to 400,000 per cm. The index is at 1550 nm, from that spectrum alone. The index leaves out the defects' absorption, below the Tauc gap or under 0.25 eV in r²SCAN. A nearly gapless cell's index can be a fifth from the others'.", "check_against_measurements": {"summary": "Against measurements on chalcogenide films and glasses, this method's mean error, and its root-mean-square error in a change, were: density 3% low and 4% (32 cases, and 1 with no value); Young's modulus 14% low and 20% (32 cases); index 7% high and 11% (18 cases); dielectric constant κ 4% high and 24% (8 cases, and 2 with no value); Tauc gap 22% low and 29% (27 cases). Over amorphous materials of all sorts, they were 1% high and 2% for 50 bond lengths, and 1% high and 13% for 53 coordination numbers. Between like materials the Tauc gap did no better than predicting no change. There were too few cases to judge dielectric constant κ. No formation energy or thermal conductivity was compared.", "properties": {"density": {"bar": "met", "least_change_taken_as_resolved": "10%"}, "Young's modulus": {"bar": "missed, with an error in a change of 20%, against a bar of 13% and 44% for predicting no change", "least_change_taken_as_resolved": "22%"}, "refractive index": {"bar": "missed, with an error in a change of 11%, against a bar of 3.5% and 22% for predicting no change", "least_change_taken_as_resolved": "13%"}, "mean bond length": {"bar": "missed, with an error in a change of 2.7% among films, against a bar of 2% and 22% for predicting no change", "least_change_taken_as_resolved": "4%"}, "mean coordination number": {"bar": "missed, with an error in a change of 13% (15% among films), against a bar of 10% and 69% for predicting no change", "least_change_taken_as_resolved": "17%"}}, "failed": {"Tauc gap, between like materials": "an error in a change of 29%, against a bar of 9% and 24% for predicting no change"}}, "atoms_in_the_cell": {"Ge": 34, "Se": 32, "Te": 34}, "density_g_per_cm3": 4.945, "youngs_modulus_gpa": 18.809, "mean_coordination": 2.72, "mean_bond_length_angstrom": 2.541, "formation_energy_ev_per_atom": -0.067, "refractive_index": 3.627, "tauc_gap_ev": 0.753, "bulk_modulus_gpa": 16.725, "shear_modulus_gpa": 7.165, "hse06_gap_between_levels_at_gamma_ev": 1.038, "failures": ["It gave no response to a field. Its ε∞ was very uneven or far too large, as a level in the gap can make it, and is left out."], "structure_from_the_learned_potential": {"cubic_cell_side_angstrom": 14.628, "positions_angstrom": {"Ge": [[7.83, 2.073, 6.047], [13.296, 11.654, 11.709], [14.174, 8.253, 14.52], [5.198, 14.266, 11.054], [6.56, 1.068, 9.504], [8.456, 6.09, 13.878], [7.227, 12.264, 8.779], [2.846, 10.048, 10.224], [4.316, 10.896, 6.965], [13.06, 6.215, 2.52], [1.912, 6.577, 11.012], [0.702, 2.822, 10.887], [3.957, 5.602, 2.226], [13.347, 13.657, 4.076], [8.38, 4.213, 9.045], [9.787, 7.192, 8.456], [13.469, 7.499, 6.97], [0.297, 4.566, 5.581], [11.215, 9.304, 13.696], [6.509, 8.486, 0.271], [1.532, 6.581, 4.795], [11.109, 3.118, 4.344], [10.319, 0.842, 3.325], [4.765, 8.45, 9.79], [11.814, 0.492, 13.36], [7.983, 5.926, 5.609], [3.85, 2.631, 1.352], [0.302, 4.915, 13.295], [1.953, 12.155, 4.321], [10.974, 13.921, 6.887], [9.985, 2.972, 0.818], [11.176, 10.702, 8.085], [9.335, 8.303, 2.862], [2.228, 1.115, 4.583]], "Se": [[13.081, 8.812, 12.317], [8.743, 0.054, 5.091], [12.902, 0.517, 5.817], [7.094, 5.888, 7.866], [11.432, 13.394, 2.697], [5.851, 11.995, 10.725], [2.401, 13.819, 5.959], [12.152, 2.087, 0.484], [13.127, 5.839, 14.476], [12.175, 9.224, 1.201], [7.096, 3.077, 10.682], [3.507, 10.392, 4.754], [14.28, 11.52, 4.61], [0.755, 7.248, 2.667], [0.929, 8.595, 10.326], [2.065, 4.215, 1.703], [10.355, 4.607, 2.437], [2.318, 6.176, 13.349], [7.845, 6.694, 1.488], [13.619, 5.139, 7.501], [9.585, 2.863, 7.501], [5.383, 8.87, 7.538], [9.963, 7.491, 12.704], [14.503, 5.186, 10.833], [0.419, 2.535, 13.279], [12.197, 8.491, 8.791], [2.442, 11.411, 8.31], [8.962, 3.793, 13.473], [10.143, 5.371, 10.092], [5.588, 4.269, 1.092], [8.646, 1.146, 1.546], [5.941, 12.619, 6.786]], "Te": [[0.547, 0.42, 2.555], [3.106, 9.471, 14.208], [5.997, 6.496, 12.938], [2.287, 12.994, 1.847], [3.332, 1.272, 13.832], [13.652, 3.613, 3.496], [4.011, 5.766, 4.826], [10.517, 11.511, 12.311], [8.749, 10.662, 1.676], [7.377, 8.243, 4.688], [10.886, 11.471, 5.637], [8.733, 14.308, 9.258], [3.904, 5.975, 9.52], [4.579, 1.342, 3.496], [11.454, 2.048, 11.215], [3.096, 2.67, 10.013], [4.281, 8.207, 1.853], [6.242, 11.729, 2.2], [5.537, 1.813, 7.239], [8.648, 10.046, 8.709], [13.963, 13.739, 13.362], [4.866, 11.756, 14.431], [12.529, 12.646, 9.106], [2.228, 11.717, 12.109], [5.948, 0.283, 13.492], [1.156, 8.516, 6.488], [7.031, 8.42, 11.103], [13.546, 1.393, 9.612], [10.581, 5.66, 6.132], [1.736, 2.691, 6.603], [2.624, 14.456, 10.747], [9.728, 13.609, 13.972], [11.838, 7.855, 4.927], [7.219, 3.855, 4.251]]}}, "structure_relaxed_by_dft": {"cubic_cell_side_angstrom": 14.636, "positions_angstrom": {"Ge": [[7.813, 2.102, 5.962], [12.843, 11.715, 11.461], [14.088, 8.321, 0.232], [5.178, 14.311, 10.935], [6.551, 1.064, 9.411], [8.567, 6.308, 13.93], [7.16, 12.155, 8.687], [2.927, 10.22, 10.243], [4.208, 10.858, 6.885], [13.13, 6.108, 2.633], [1.843, 6.81, 11.2], [0.466, 2.967, 10.806], [4.132, 5.657, 2.283], [13.285, 13.636, 4.033], [8.289, 4.216, 9.046], [10.088, 7.16, 8.578], [13.563, 7.055, 7.219], [0.381, 4.306, 5.528], [11.275, 9.479, 13.715], [6.658, 8.719, 0.435], [1.645, 6.352, 4.919], [11.269, 3.01, 4.338], [10.358, 0.855, 3.243], [4.823, 8.572, 9.842], [11.65, 0.464, 13.306], [7.965, 5.973, 5.738], [3.988, 2.746, 1.186], [0.245, 5.049, 13.37], [1.8, 11.944, 4.239], [10.864, 14.072, 6.84], [10.031, 3.095, 0.788], [11.232, 10.734, 8.12], [9.477, 8.355, 3.119], [2.292, 0.975, 4.237]], "Se": [[13.344, 9.111, 12.617], [8.747, 0.078, 4.992], [12.895, 0.566, 5.702], [6.901, 5.784, 7.89], [11.466, 13.448, 2.527], [5.825, 12.025, 10.71], [2.548, 13.693, 5.636], [12.147, 2.131, 0.332], [13.065, 5.857, 14.619], [11.996, 9.375, 1.307], [7.092, 3.004, 10.695], [3.337, 10.195, 4.738], [14.113, 11.507, 4.73], [0.818, 7.204, 2.874], [0.982, 8.817, 10.35], [2.218, 4.312, 1.696], [10.441, 4.621, 2.507], [2.14, 6.481, 13.558], [8.03, 6.84, 1.573], [13.584, 4.634, 7.414], [9.518, 2.871, 7.493], [5.067, 8.732, 7.477], [10.186, 7.562, 12.706], [14.459, 5.477, 10.944], [0.511, 2.7, 13.308], [12.431, 7.871, 9.131], [2.443, 11.534, 8.306], [8.911, 3.97, 13.522], [10.052, 5.274, 10.169], [5.746, 4.367, 1.08], [8.673, 1.25, 1.498], [5.885, 12.536, 6.676]], "Te": [[0.501, 0.177, 2.338], [3.23, 9.816, 14.223], [6.121, 6.8, 13.071], [1.921, 12.53, 1.692], [3.43, 1.531, 13.603], [13.78, 3.466, 3.356], [4.15, 5.508, 4.895], [10.169, 11.572, 12.296], [8.85, 10.715, 1.97], [7.349, 8.259, 4.761], [10.586, 11.649, 5.739], [8.68, 14.215, 9.168], [3.966, 6.067, 9.966], [4.639, 1.102, 3.12], [11.255, 1.889, 11.1], [2.887, 2.679, 9.666], [4.373, 8.261, 1.906], [6.339, 11.898, 2.328], [5.519, 1.797, 7.165], [8.495, 9.917, 8.505], [13.721, 13.587, 13.176], [5.343, 11.896, 14.434], [12.634, 12.925, 8.991], [2.289, 11.808, 12.201], [6.009, 0.415, 13.355], [1.33, 7.912, 6.971], [7.21, 8.595, 10.965], [13.41, 1.154, 9.611], [10.568, 5.608, 6.242], [1.818, 2.355, 6.423], [2.599, 14.605, 10.649], [9.528, 13.681, 14.054], [12.034, 7.759, 5.161], [7.306, 3.949, 4.213]]}}, "run_times": ["melt and quench on a learned NEP in LAMMPS, and an anneal on PET-MAD-S 1.6, 6 runs (100 atoms): 737 to 797 s each on 4 vCPUs (AMD EPYC, Intel Xeon).", "r²SCAN+rVV10 relaxation in VASP, 6 runs (100 atoms): 441 to 1,027 s each on 16 vCPUs (AMD EPYC, Intel Xeon).", "r²SCAN response to a field in VASP, 4 runs (100 atoms): 1,530 to 5,003 s each on 16 vCPUs (AMD EPYC).", "r²SCAN+rVV10 force constants in VASP, 4 runs (100 atoms): 377 to 826 s each on 16 vCPUs (AMD EPYC, Intel Xeon).", "r²SCAN+rVV10 elastic constants in VASP, 6 runs (100 atoms): 749 to 1,202 s each on 16 vCPUs (AMD EPYC, Intel Xeon).", "HSE06 levels in VASP, 4 runs (100 atoms): 156 to 268 s each on 16 vCPUs (AMD EPYC, Intel Xeon).", "r²SCAN optical spectrum in VASP, 4 runs (100 atoms): 415 to 913 s each on 16 vCPUs (AMD EPYC, Intel Xeon)."]}